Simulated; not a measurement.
{"formula": "PbAl2S4", "space_group": "Cccm", "property": "band gap under pressure", "method": {"name": "r²SCAN, from cells of slightly less and more volume with the shape and atoms relaxed, at 0 K", "program": "dft", "known_error": "In our tests of r²SCAN on nine mostly stiff crystals without moments, the gap's dE/d ln V was on average 1.0 eV from the measured one and its dE/dP 7 meV per GPa, though a soft crystal's error per GPa can be many times that."}, "notes": ["The slopes leave out spin–orbit coupling, which can change them.", "The remaining notes are on the crystal's structure and ground state.", "A real form can lie above another if it is made at high pressure or temperature. DFT can also misrank two forms, as r²SCAN puts rutile above anatase, and hcp Co above bcc.", "The gap in r²SCAN is typically 20 to 30% too narrow, by our tests.", "With spin–orbit coupling a gap in r²SCAN is usually too narrow, so it needn't be nearer the real one than the gap without."], "caution": "Some of these results are doubtful; see the notes after them.", "values": {"gap_slope_with_pressure_meV_per_GPa": null, "gap_slope_with_log_volume_eV": null, "least_direct_gap_slope_with_log_volume_eV": null, "hydrostatic_bulk_modulus_GPa": 41.9}, "structure": {"cell": {"a": 5.94, "b": 10.487, "c": 10.517}, "sites": [["Pb", "4a", 0, 0, 0.25], ["Al", "8l", 0.0011, 0.2611, 0], ["S", "8k", 0.25, 0.25, 0.1626], ["S", "8l", 0.2329, 0.912, 0]], "relaxed_in": "r²SCAN", "starting_structure": "a calculated one from the Materials Project"}, "ground_state": {"method": "r²SCAN", "program": "dft", "energy_above_hull_meV_per_atom": 12, "band_gap_eV": 3.04, "band_gap_with_spin_orbit_eV": 2.45, "magnetic_order": "none"}, "notes_on_the_results": {"notes": ["With 2% less and more volume (steps of 0.02 in ln V), and the shape and atoms relaxed, the pressure changes by +0.88 and −0.80 GPa, which is a bulk modulus of 41.9 GPa. Each 1% of volume changes a by 0.18%, b by 0.43% and c by 0.39%.", "The r²SCAN gap changes by +44 meV when squeezed and by −54 meV when stretched. Those make no single slope. The squeezed side alone gives a dE/d ln V of −2.21 eV and the stretched side −2.72, and neither counts as a result.", "The least direct gap changes by +44 meV when squeezed and by −54 meV when stretched. Those make no single slope. The squeezed side alone gives a dE/d ln V of −2.21 eV and the stretched side −2.72, and neither counts as a result.", "Its elastic constants give a hydrostatic bulk modulus of 38.1 GPa instead, so the modulus and any slopes are rough.", "The remaining notes are on the crystal's structure and ground state.", "The crystal lies 12 meV per atom above another structure of this formula, one built by analogy with a form of SrAl₂S₄, in space group Fddd."]}, "run_times": {"this_property": ["r²SCAN relaxation in a fixed cell, 6 runs (14 atoms, 120 k-points): from 10 s (2 steps) to 13 s (3 steps) on 16 vCPUs (AMD EPYC), summing to 66 s.", "r²SCAN single point with band energies, 3 runs (14 atoms, 32 k-points, bands at 52 k-points): 8 to 9 s each on 16 vCPUs (AMD EPYC), summing to 25 s.", "Together these used 24 vCPU-minutes."]}}